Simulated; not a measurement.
{"formula": "Sc6P3SeS2", "space_group": "C2/m", "property": "plasma frequency and Fermi velocity", "method": {"name": "r²SCAN", "program": "The DFT code and BoltzTraP2 26.3.1", "known_error": "In our tests on 28 metals, its plasma frequencies missed the measured ones by 13% in the median and were mostly too high, most of all in the magnets Fe and FeSn, at 1.7 and 2.6 times the measured."}, "notes": ["The sums over the Fermi surface are at 300 K, without spin–orbit coupling. The plasma frequency is Drude's, unscreened. All electrons are taken to have one mean free path λ, which isn't calculated. Correlations that make electrons heavier are left out."], "caution": "Some of these results are doubtful; see the notes after them.", "values": {"plasma_frequency_eV": 4.37, "rms_fermi_velocity_1e5_m_per_s": 6.08, "resistivity_times_mean_free_path_1e-16_ohm_m2": 16.4, "lowest_plasma_frequency_eV": 3.78, "highest_plasma_frequency_eV": 4.74, "resistivity_times_mean_free_path_along_best_axis_1e-16_ohm_m2": 14.4, "resistivity_times_mean_free_path_along_worst_axis_1e-16_ohm_m2": 20.7}, "structure": {"cell": {"a": 16.409, "b": 3.743, "c": 7.543, "beta": 103.8}, "sites": [["Sc", "4i", 0.1646, 0, 0.089], ["Sc", "4i", 0.1726, 0, 0.5788], ["Sc", "4i", 0.4981, 0, 0.7649], ["P", "2a", 0, 0, 0], ["P", "4i", 0.3343, 0, 0.6676], ["Se", "2c", 0, 0, 0.5], ["S", "4i", 0.3327, 0, 0.1663]], "relaxed_in": "r²SCAN", "starting_structure": "a calculated one from the Alexandria database"}, "ground_state": {"method": "r²SCAN", "program": "dft", "energy_above_hull_meV_per_atom": 9, "magnetic_order": "none"}, "notes_on_the_results": {"notes": ["The plasma frequency is 4.74 eV at 19° from the normal to the bc plane, 4.54 along b and 3.78 at 19° from c, with a root mean square of 4.37. On their own k-mesh, these sums have 0.37 states per eV and atom at the Fermi level.", "The resistivity times λ is 14.4 × 10⁻¹⁶ Ω m² at 8° from [101], 15.3 along b and 20.7 at 21° from c, with a harmonic mean of 16.4.", "A check of the slopes at some points suggests that the interpolation makes the plasma frequency about 4% too low."]}, "run_times": {"this_property": ["r²SCAN single point with band energies, 19 runs (12 atoms, 240 k-points): from 10 s (bands at 112 k-points) to 70 s (bands at 1,960 k-points) on 16 vCPUs, summing to 10 min.", "BoltzTraP2, band interpolation and Boltzmann transport, 4 runs (12 atoms, 5 bands): from 5 s (112 irreducible k-points) to 23 s (1,897 irreducible k-points) on 4 vCPUs (AMD EPYC), summing to 43 s.", "BoltzTraP2, band interpolation and Boltzmann transport, 2 runs (12 atoms, 5 bands): 67 s (5,330 irreducible k-points) and 10 min (13,720 irreducible k-points) on 32 vCPUs (Intel Xeon).", "Together these used 8.9 vCPU-hours."]}}